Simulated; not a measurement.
{"formula": "C5H5Cl2Ru", "space_group": "C2/c", "property": "Bader charges", "method": {"name": "r²SCAN+rVV10, with Bader's analysis of the density", "program": "our DFT code", "known_error": "In our tests on over 100 crystals, our DFT code's and VASP's mean charges of an element differed by 0.01 e in the median, and by about 0.3 e at most, in perchlorates, where our DFT code's match a calculation with all the electrons."}, "notes": ["Sites are numbered by element in the order of the structure's list, and are given only where an element's atoms differ by 0.05 e or more.", "A Bader charge is not an oxidation state: in a salt it's usually smaller, and in an alloy it also counts how the atoms share the space.", "Our own script averages the atoms' charges, and gives any maximum of the density on a bond between two like atoms of a non-metal or metalloid to those atoms."], "caution": "The crystal's structure or ground state is in some doubt; see the notes after the results.", "values": {"mean_charges_e": {"Ru": 0.92, "C": -0.11, "H": 0.13, "Cl": -0.51}, "charges_of_unlike_sites_e": {"Cl1": -0.47, "Cl2": -0.56}, "mean_basin_volumes_Å3": {"Ru": 14.6, "C": 10.2, "H": 5.8, "Cl": 29.7}}, "structure": {"cell": {"a": 7.024, "b": 12.406, "c": 14.377, "beta": 99.04}, "sites": [["Ru", "8f", 0.1353, 0.035, 0.3308], ["C", "8f", 0.1057, 0.2078, 0.3557], ["C", "8f", 0.1002, 0.3799, 0.6186], ["C", "8f", 0.1229, 0.1564, 0.4452], ["C", "8f", 0.197, 0.3968, 0.5392], ["C", "8f", 0.2235, 0.3143, 0.6841], ["H", "8f", 0.014, 0.258, 0.1737], ["H", "8f", 0.0157, 0.1561, 0.4918], ["H", "8f", 0.0414, 0.4091, 0.8737], ["H", "8f", 0.1449, 0.4464, 0.479], ["H", "8f", 0.1916, 0.2839, 0.7504], ["Cl", "8f", 0.1823, 0.0387, 0.6848], ["Cl", "8f", 0.2413, 0.1328, 0.9022]], "relaxed_in": "r²SCAN+rVV10", "starting_structure": "a measured one from the Crystallography Open Database"}, "ground_state": {"method": "r²SCAN+rVV10", "program": "our DFT code", "energy_above_hull_meV_per_atom": 145, "magnetic_order": "none"}, "notes_on_the_results": {"notes": ["The remaining notes are on the crystal's structure and ground state.", "In our tests on crystals of molecules, so narrow a gap in r²SCAN+rVV10 was typically 25 to 40% narrower than HSE06's."]}, "run_times": {"this_property": ["Our DFT code, r²SCAN+rVV10 single point with Bader charges (52 atoms, 75 k-points): 35 s on 16 vCPUs (AMD EPYC)."]}}